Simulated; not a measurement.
{"series": "Capture at the levels of Zn_i in germanium", "what_changes": "the charge", "about": "These values are gathered from the members' own records, and the series may have further members that aren't given here. A pair of members is compared in the methods that have both. The methods disagree on it if two put it in opposite orders, each by more than any stated margin, and it's otherwise too close to tell if one is within that margin. Signs are counted likewise. A percentage is null where the mean size is within the margin. Agreement between methods doesn't show that they're right.", "quantities": [{"quantity": "the level above the valence band, in eV", "methods_and_checks": ["DFT, in supercells of 120 to 224 sites, with the screened hybrid HSE06, r²SCAN with 1/ε∞ of exact exchange (DD-r²SCAN), the middle-range hybrid HISS and plain r²SCAN. Each has its own band edges and its own curves, along the line between the two charges' minima. A small v is a vacancy. HSE06's levels passed their lab check, missing 55 measured ones, mostly in Si, Ge and GaN, by 0.13 eV on average (10% of the gap), while HISS's and r²SCAN's failed it. HSE06's differences within a host missed by 0.14 eV, nearly their own mean size, its only three in oxides were about 0.4 eV too shallow, and no gate oxide or silicon nitride was checked."], "members": [{"member": "(+2/+1)", "note": "It's outside the gap in r²SCAN.", "HSE06": 0.08, "HISS": 0.24, "r²SCAN": -0.14}, {"member": "(+1/0)", "HSE06": 0.44, "DD-r²SCAN": 0.36, "HISS": 0.65, "r²SCAN": 0.19}]}, {"quantity": "the mean of the two charges' relaxation energies, in eV", "methods_and_checks": ["DFT, in supercells of 120 to 224 sites, with the screened hybrid HSE06, r²SCAN with 1/ε∞ of exact exchange (DD-r²SCAN), the middle-range hybrid HISS and plain r²SCAN. Each has its own band edges and its own curves, along the line between the two charges' minima. A small v is a vacancy. These missed their lab check: 20 in HSE06, mostly in GaN, were too large by 0.17 eV on average (53% of their mean), as an offset and not a factor, though changes within a host were good to 28%."], "members": [{"member": "(+2/+1)"}, {"member": "(+1/0)"}]}, {"quantity": "the classical barrier to capturing a hole, in eV, where the level is in the gap and the curves give one under 2.5", "methods_and_checks": ["DFT, in supercells of 120 to 224 sites, with the screened hybrid HSE06, r²SCAN with 1/ε∞ of exact exchange (DD-r²SCAN), the middle-range hybrid HISS and plain r²SCAN. Each has its own band edges and its own curves, along the line between the two charges' minima. A small v is a vacancy. These missed their lab check: half of 16 in HSE06 were 0.12 to 2.3 eV where the measured activation energy is under 0.09, so a high one doesn't show that the real capture is slow."], "members": [{"member": "(+2/+1)", "HSE06": 0.08, "DD-r²SCAN": 0.0}, {"member": "(+1/0)", "note": "HSE06's is over 2.5."}]}]}